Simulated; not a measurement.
{"formula": "K2AgVS4", "space_group": "Fddd", "property": "the band gap in LAK, TASK, mTASK or HLE17, semilocal stand-ins for a hybrid", "method": {"name": "a meta-GGA made for gaps, starting from the crystal as relaxed in r²SCAN+rVV10", "program": "VASP 6.6.1", "settings": {"functional": "HLE17"}, "run_in": "HLE17", "in_general": "Each meta-GGA is self-consistent on the ground state's structure and magnetic order, without spin–orbit coupling. In our tests against measured gaps, mean errors for s–p semiconductors and wide-gap insulators were: TASK +0.1 and −0.5 eV, mTASK +0.4 and +0.5, LAK −0.2 and −2.4, HLE17 −0.3 and −1.7, and r²SCAN −0.6 and −2.5. All were low for oxides with empty d shells, and TASK averaged −0.7 in oxides and fluorides. VASP gives the levels, and our own scripts find the band edges. Any check in GPAW calls Libxc through a wrapper of our own for LAK and HLE17, and makes some of its PAW files afresh.", "caveats": ["HLE17's authors scaled its exchange and correlation empirically, partly to match semiconductors' measured band gaps, and this crystal may have been among those used."]}, "values": {"band_gap_in_HLE17_in_eV": 1.51, "excess_of_the_least_direct_gap_over_the_band_gap_in_HLE17_in_eV": 0.08}, "structure": {"origin_choice": 2, "cell": {"a": 5.765, "b": 12.811, "c": 21.943}, "sites": [["K", "16g", 0.125, 0.125, 0.443], ["Ag", "8a", 0.125, 0.125, 0.125], ["V", "8b", 0.125, 0.125, 0.625], ["S", "32h", 0.0787, 0.2733, 0.9332]], "relaxed_in": "r²SCAN+rVV10", "starting_structure": "a measured one from the Crystallography Open Database"}, "notes_on_the_results": {"notes": ["Band gap in HLE17, by VASP, on the structure that r²SCAN+rVV10 gave: 1.51 eV, indirect, from a point near k = (0.5, 0, 0) to Γ. The least direct gap is 1.58 eV, at a point near k = (0.5, 0, 0). Here k is in the reciprocal axes of the conventional cell.", "Band gap in r²SCAN+rVV10 itself, by our DFT code in the ground state: 1.53 eV, indirect, from a point near k = (0.49, 0, 0) to Γ."]}, "run_times": {"this_calculation": ["VASP, HLE17 ground state and band-edge search (16 atoms, 32 k-points): 11 min on 16 vCPUs (AMD EPYC)."]}}